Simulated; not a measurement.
{"formula": "InCr3Se3", "space_group": "P6_3/m", "property": "Bader charges", "method": {"name": "r²SCAN, with Bader's analysis of the density", "program": "our DFT code", "known_error": "In our tests on over 100 crystals, our DFT code's and VASP's mean charges of an element differed by 0.01 e in the median, and by about 0.3 e at most, in perchlorates, where our DFT code's match a calculation with all the electrons."}, "notes": ["A Bader charge is not an oxidation state: in a salt it's usually smaller, and in an alloy it also counts how the atoms share the space.", "Our own script averages the atoms' charges, and gives any maximum of the density on a bond between two like atoms of a non-metal or metalloid to those atoms.", "The remaining notes are on the crystal's structure and ground state.", "A non-collinear magnetic order, of which none was calculated, may be lower.", "r²SCAN can choose the wrong magnetic order, or give one to a crystal that really has none.", "r²SCAN puts the magnetic metals Cr, Fe and Co too low in energy beside many of their compounds, so this crystal's energy above the hull may be too high."], "caution": "The crystal's structure or ground state is in some doubt; see the notes after the results.", "structure": {"cell": {"a": 8.878, "c": 4.563}, "sites": [["In", "2c", "1/3", "2/3", 0.25], ["Cr", "6h", 0.0441, 0.2159, 0.25], ["Se", "6h", 0.3584, 0.2855, 0.25]], "relaxed_in": "r²SCAN", "starting_structure": "a guess, made by putting other elements into another crystal's structure, and relaxing or resizing it with learned potentials"}, "values": {"mean_charges_e": {"In": 0.66, "Cr": 0.82, "Se": -1.04}, "mean_basin_volumes_Å3": {"In": 27.9, "Cr": 13.2, "Se": 29.4}}, "ground_state": {"method": "r²SCAN", "program": "our DFT code", "energy_above_hull_meV_per_atom": 90, "magnetic_order": "antiferromagnetic"}, "notes_on_the_results": {"notes": ["The remaining notes are on the crystal's structure and ground state.", "The crystal's relaxation moved far from the starting structure.", "In its magnetic order, a distortion strains the crystal by up to 0.2%, which is averaged out in the structure that is given.", "Without a U, the gap in r²SCAN of a compound with moments on an open d shell can be several times too narrow."]}, "run_times": {"this_property": ["Our DFT code, r²SCAN single point with Bader charges (28 atoms, 72 k-points, spin-polarised): 1.8 min on 16 vCPUs (Intel Xeon)."]}}